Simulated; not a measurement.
{"series": "Knocking Zn, kicked with any ligands of its own, off a rearranged form of amorphous InGaZnO₄ with OH, along the normal, after a modification (6 in the cell, or 5.2 per nm²)", "what_changes": "the modifier, and with it the site", "about": "These values are gathered from the members' own records, and the series may have further members that aren't given here. A pair of members is compared in the methods that have both. The methods disagree on it if two put it in opposite orders, each by more than any stated margin, and it's otherwise too close to tell if one is within that margin. Signs are counted likewise. A percentage is null where the mean size is within the margin. Agreement between methods doesn't show that they're right.", "quantities": [{"quantity": "the least kick that takes it off, in eV", "methods_and_checks": ["Molecular dynamics in r²SCAN in VASP, on few k-points, with each threshold found to within 3%. Where surfaces are compared, each has one site, chosen for its few bonds to the host, and beside a foreign atom if any is. It needn't be the easiest site. A group's atoms all get the same velocity, and the threshold for a recoil of just one of them could be quite different. A sample was searched again in other functionals. Three thresholds in r²SCAN were checked against electron-beam damage. A threshold's largest part is the energy to free an atom, which was checked by 24 elements' cohesive energies, without zero-point or spin–orbit terms. In r²SCAN those are a mean of 0.36 eV (6%) off, and the differences between elements 0.51 eV (25%), of which 94% have the right sign. The three thresholds meet the marks that were set beforehand, and those differences miss theirs, of 20%. Neither check has a surface of this sort, so it's unchecked."], "members": [{"member": "added HCl: ZnCl from atom 95, with 3 bonds to Cl and O", "note": "ZnCl₂ leaves. Its own record lists doubts.", "r²SCAN": 4.11}, {"member": "added HF: Zn(OH₂) from atom 78, with 4 bonds to F and O", "note": "ZnF(OH₂) leaves. Its own record lists doubts.", "r²SCAN": 14.1}]}, {"quantity": "the frozen removal energy, in eV", "methods_and_checks": ["In VASP, on few k-points. The energy to take the kicked atoms far away with every atom frozen, theirs and the slab's, as single points on the r²SCAN structure. The slab and the free atoms are each neutral, and each the lowest that a few starting spins led to. The other methods start from r²SCAN's electronic states, and only rVV10 has long-range dispersion. Nothing relaxes, so it's more than a desorption energy. It can't be measured."], "members": [{"member": "added HCl: ZnCl from atom 95, with 3 bonds to Cl and O", "note": "Its own record lists doubts.", "r²SCAN": 6.12, "r²SCAN+rVV10": 6.36, "PBEsol": 5.99, "RPBE": 4.83, "HSE06": 6.19}, {"member": "added HF: Zn(OH₂) from atom 78, with 4 bonds to F and O", "note": "Its own record lists doubts.", "r²SCAN": 10.11, "r²SCAN+rVV10": 10.41, "PBEsol": 9.56, "RPBE": 7.9, "HSE06": 10.09}], "agreement": {"margin": 0.1, "all methods": {"on_each_member's_sign": {"agree": 2, "disagree": 0}, "on_each_pair's_order": {"agree": 1, "disagree": 0}}, "r²SCAN+rVV10 against r²SCAN": {"on_each_member's_sign": {"agree": 2, "disagree": 0}, "on_each_pair's_order": {"agree": 1, "disagree": 0}, "mean_difference": 0.27, "mean_absolute_difference_as_percent_of_the_mean_size": 3.3, "mean_absolute_difference_in_changes_between_members_as_percent_of_their_mean_size": 1.5}, "PBEsol against r²SCAN": {"on_each_member's_sign": {"agree": 2, "disagree": 0}, "on_each_pair's_order": {"agree": 1, "disagree": 0}, "mean_difference": -0.34, "mean_absolute_difference_as_percent_of_the_mean_size": 4.2, "mean_absolute_difference_in_changes_between_members_as_percent_of_their_mean_size": 10.5}, "RPBE against r²SCAN": {"on_each_member's_sign": {"agree": 2, "disagree": 0}, "on_each_pair's_order": {"agree": 1, "disagree": 0}, "mean_difference": -1.75, "mean_absolute_difference_as_percent_of_the_mean_size": 21.6, "mean_absolute_difference_in_changes_between_members_as_percent_of_their_mean_size": 23.1}, "HSE06 against r²SCAN": {"on_each_member's_sign": {"agree": 2, "disagree": 0}, "on_each_pair's_order": {"agree": 1, "disagree": 0}, "mean_difference": 0.025, "mean_absolute_difference_as_percent_of_the_mean_size": 0.6, "mean_absolute_difference_in_changes_between_members_as_percent_of_their_mean_size": 2.3}}}]}